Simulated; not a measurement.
{"formula": "Sc2ZrRu", "space_group": "Imm2", "property": "relaxed structure and formation energy", "method": {"name": "r²SCAN", "program": "dft", "known_error": "On alloys and other crystals with few anions or none in our tests, it missed measured formation enthalpies by 0.05 eV per atom and volumes by 1.5% on average. Its competing phases and elements may have used any of our builds. Put on one zero, their energies agreed within 0.13 meV per atom in nine of ten, but about one magnetic run in fifty ended in another state."}, "notes": ["A learned potential took the relaxation's first steps, and DFT finished it. No distortion of lower symmetry was looked for, except any that an order of spins or orbitals brings, so the crystal may be unstable against one.", "The hull is built from a list of measured and predicted phases of these elements, in the same method. Most of those were relaxed by a learned potential and then loosely by DFT, which in a few left the potential's cell as it was.", "In our tests the cohesive energies of 22 transition metals missed by 0.4 eV per atom on average, and a compound carries its elements' errors in proportion.", "The states at the Fermi level are averaged over about 0.1 eV.", "A label such as Sc1 counts that element's sites, in the structure's order.", "The formation energy is relative to hcp Sc (ferromagnetic in r²SCAN, unlike the real metal; the moments lower that metal by about 40 meV per Sc atom), ω-Zr (lower in r²SCAN than its usual form) and hcp Ru.", "Our list of phases has no other structure of this formula, so none was compared."], "values": {"formation_energy_eV_per_atom": -0.366, "energy_above_hull_meV_per_atom": 19, "cohesive_energy_eV_per_atom": 5.38, "band_gap_eV": 0.0, "states_at_fermi_level_per_eV_per_atom": 0.75, "unenhanced_sommerfeld_coefficient_mJ_per_K2_per_mol_of_atoms": 1.77, "density_g_per_cm3": 5.76, "volume_Å3_per_atom": 20.35, "magnetic_order": "none", "dimensions_of_bonding": 3, "is_polar": true, "nearest_neighbours_Å": {"Zr–Ru": 2.61, "Sc–Ru": 2.67}, "neighbours": {"Sc1": "2 Ru at 2.67 Å (78° apart), 4 Zr at 3.10 Å and 6 Sc (2 at 3.19 and 4 at 3.35 Å)", "Sc2": "4 Ru at 2.98 Å, 6 Sc (2 at 3.19 and 4 at 3.35 Å) and 4 Zr (2 at 3.20 and 2 at 3.34 Å)", "Zr": "2 Ru at 2.61 Å (80° apart), 8 Sc (4 at 3.10, 2 at 3.20 and 2 at 3.34 Å) and 2 Zr at 3.35 Å", "Ru": "2 Zr at 2.61 Å and 6 Sc (2 at 2.67 and 4 at 2.98 Å)"}, "shortest_distances_of_other_pairs_Å": {"Ru–Ru": 3.35}, "lowest_mixture_of_other_formulas": [{"formula": "Sc2Ru", "space_group": "I4/mmm", "share_of_atoms": 0.702, "formation_energy_eV_per_atom": -0.506, "structure_is_from": "OQMD"}, {"formula": "ScZr8", "space_group": "P6/mmm", "share_of_atoms": 0.266, "formation_energy_eV_per_atom": -0.02, "structure_is_by_analogy": true}, {"formula": "ScZr5Ru6", "space_group": "Cmmm", "share_of_atoms": 0.032, "formation_energy_eV_per_atom": -0.735, "structure_is_from": "Alexandria"}], "energy_above_that_mixture_meV_per_atom": 19}, "structure": {"cell": {"a": 3.354, "b": 4.923, "c": 9.862}, "sites": [["Sc", "2a", 0, 0, 0], ["Sc", "2b", 0, 0.5, 0.2057], ["Zr", "2a", 0, 0, 0.4132], ["Ru", "2b", 0, 0.5, 0.7103]], "relaxed_in": "r²SCAN", "before_relaxation": {"source": "a calculated one from the Alexandria database", "space_group": "Imm2", "cell": {"a": 3.36, "b": 4.922, "c": 9.87}, "sites": [["Sc", "2a", 0, 0, 0], ["Sc", "2b", 0, 0.5, 0.2077], ["Zr", "2a", 0, 0, 0.4173], ["Ru", "2b", 0, 0.5, 0.7114]]}}, "notes_on_the_results": {"notes": ["No lower state came from starting with parallel or opposed spins."]}, "run_times": {"relaxation_and_ground_state": ["The learned potential PET-MAD, first guess at the structure, which DFT may not use (4 atoms): 12 s on 4 vCPUs (Intel Xeon).", "r²SCAN single point, 9 runs: from 7 s (4 atoms, 432 k-points, light settings) to 24 s (8 atoms, 216 k-points, spin-polarised, light settings) on 4 vCPUs (AMD EPYC), summing to 2.0 min.", "r²SCAN single point, 2 runs (8 atoms, 240 k-points, spin-polarised, light settings): 9 to 11 s each on 16 vCPUs (AMD EPYC).", "r²SCAN relaxation (4 atoms, 480 k-points, 6 steps): 22 s on 4 vCPUs (AMD EPYC).", "r²SCAN relaxation (4 atoms, 2,560 k-points, 5 steps): 22 s on 16 vCPUs (AMD EPYC).", "r²SCAN single point with band energies (4 atoms, 540 k-points, bands at 408 k-points): 15 s on 4 vCPUs (AMD EPYC).", "Together these used 23 vCPU-minutes."]}}